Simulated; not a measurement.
{"formula": "C4H10N3O5P", "space_group": "P-1", "property": "spin–orbit splittings at the band edges", "method": {"name": "r²SCAN with spin–orbit coupling", "program": "dft", "known_error": "In our tests on 11 semiconductors with no atom heavier than tellurium, r²SCAN's split-off energies were typically 5% under the measured ones (in Carrier and Wei, arXiv:cond-mat/0403409), while its gaps are usually too narrow, and its spin splittings have had only one test against measurement (Sakano et al., arXiv:1205.3005)."}, "notes": ["The bands, and so the gap, were made self-consistent with spin–orbit coupling, with no atom moved.", "The crystal has an inversion, which with time reversal keeps every level twofold, so no band's spins are split.", "Coordinates of k are in the reciprocal axes of the conventional cell.", "The remaining notes are on the crystal's structure and ground state.", "In a crystal of molecules, the gap in r²SCAN+rVV10 was typically 35 to 45% narrower than by G₀W₀ in our tests."], "values": {"r²SCAN_gap_without_the_coupling_eV": 3.34, "r²SCAN_gap_with_the_coupling_eV": 3.34, "valence_top_at": "zone-boundary point k = (0, 0, 0.5)", "conduction_bottom_at": "zone-boundary point k = (0, 0.5, 0)", "valence_spin_splitting_meV": 0, "valence_spin_splitting_coefficient_α_eV_Å": 0, "conduction_spin_splitting_meV": 0, "conduction_spin_splitting_coefficient_α_eV_Å": 0}, "structure": {"cell": {"a": 6.141, "b": 8.491, "c": 9, "alpha": 107.07, "beta": 106.53, "gamma": 96.52}, "sites": [["C", "2i", 0.0046, 0.3575, 0.0906], ["C", "2i", 0.0652, 0.895, 0.1138], ["C", "2i", 0.2393, 0.3944, 0.1051], ["C", "2i", 0.3137, 0.2752, 0.003], ["H", "2i", 0.063, 0.5535, 0.8298], ["H", "2i", 0.1493, 0.1271, 0.2957], ["H", "2i", 0.2172, 0.0424, 0.8162], ["H", "2i", 0.2239, 0.4906, 0.5404], ["H", "2i", 0.3221, 0.7584, 0.3731], ["H", "2i", 0.3049, 0.2402, 0.5759], ["H", "2i", 0.3567, 0.5096, 0.1931], ["H", "2i", 0.3792, 0.0559, 0.2361], ["H", "2i", 0.3821, 0.0967, 0.643], ["H", "2i", 0.4906, 0.2834, 1.0014], ["P", "2i", 0.1676, 0.7441, 0.5597], ["O", "2i", 0.0828, 0.2977, 0.4473], ["O", "2i", 0.1605, 0.7332, 0.3807], ["O", "2i", 0.3054, 0.6108, 0.6076], ["O", "2i", 0.3048, 0.9145, 0.6844], ["O", "2i", 0.4366, 0.2114, 0.6469], ["N", "2i", 0.1457, 0.7824, 0.0149], ["N", "2i", 0.1616, 0.1334, 0.8958], ["N", "2i", 0.2055, 0.0383, 0.2199]], "relaxed_in": "r²SCAN+rVV10", "starting_structure": "a measured one from the Crystallography Open Database"}, "ground_state": {"method": "r²SCAN+rVV10", "program": "dft", "energy_above_hull_meV_per_atom": 118, "magnetic_order": "none"}, "notes_on_the_results": {"notes": ["Without the coupling, neither edge is a threefold level that lies clear of the other bands, so no split-off energy is given.", "The remaining notes are on the crystal's structure and ground state.", "Its volume ends 6% smaller than in the measured structure from which it began. The calculation leaves out thermal and zero-point expansion."]}, "run_times": {"this_property": ["r²SCAN single point, 2 runs (46 atoms): 6 s (36 k-points) and 13 s (96 k-points) on 16 vCPUs (AMD EPYC).", "r²SCAN single point with band energies, 3 runs (46 atoms, 36 k-points): from 11 s (bands at 30 k-points) to 24 s (bands at 116 k-points) on 16 vCPUs (AMD EPYC), summing to 48 s.", "r²SCAN+SOC single point with band energies (46 atoms, 36 k-points, with a search for the band edges over many further k-points): 27 s on 16 vCPUs (AMD EPYC).", "Together these used 25 vCPU-minutes."]}}